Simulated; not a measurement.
{"formula": "Ir(SH)S", "space_group": "P2_1/m", "property": "band gap", "method": {"name": "HSE06, without phonons or spin–orbit coupling, but for the values that name the coupling", "program": "dft", "known_error": "In our tests on nine compounds of Pd, Pt or Ir without moments, none an oxide, fluoride or chloride, HSE06 missed the measured gap by 0.3 eV on average, either way."}, "notes": ["In our tests on eight semiconductors of Ru or Ir, HSE06's gaps were 0.3 eV wider than measured on average, and r²SCAN's were the nearer in six.", "HSE06's band edges were sought on its k-mesh, at points where the ground state's bands lie at or near their edges, and where its own levels pointed to a narrower gap. So a place that symmetry doesn't fix is usually taken from those bands, and is only rough.", "The change that spin–orbit coupling makes to the gap is from HSE06 made self-consistent with it.", "Coordinates of k are in the reciprocal axes of the conventional cell."], "values": {"band_gap_eV": 2.32, "gap_type": "indirect", "valence_top_at": "near k = (0.32, 0, 0.36)", "conduction_bottom_at": "near k = (0.1, 0, −0.48)", "least_direct_gap_eV": 2.48, "least_direct_gap_at": "near k = (0.15, 0, −0.52)", "band_gap_with_spin_orbit_eV": 2.35, "least_direct_gap_with_spin_orbit_eV": 2.49}, "structure": {"cell": {"a": 6.165, "b": 3.605, "c": 6.251, "beta": 109.28}, "sites": [["Ir", "2e", 0.0017, 0.25, 0.2454], ["H", "2e", 0.4258, 0.25, 0.7323], ["S", "2e", 0.1858, 0.25, 0.6469], ["S", "2e", 0.7965, 0.25, 0.8536]], "relaxed_in": "r²SCAN+rVV10", "starting_structure": "a calculated one from the Alexandria database"}, "ground_state": {"method": "r²SCAN+rVV10", "program": "dft", "energy_above_hull_meV_per_atom": 52, "band_gap_eV": 1.44, "band_gap_with_spin_orbit_eV": 1.46, "magnetic_order": "none"}, "notes_on_the_results": {"notes": ["At their nearest, the two edges' k-points lie 0.24 Å⁻¹ apart."]}, "run_times": {"this_property": ["HSE06 single point with band energies, 2 runs (8 atoms): 9 s (45 k-points, bands at 3 k-points) and 30 s (128 k-points, bands at 7 k-points) on 16 vCPUs (Intel Xeon).", "HSE06+SOC single point with band energies (8 atoms, 45 k-points, bands at 3 k-points): 35 s on 16 vCPUs (Intel Xeon).", "Together these used 20 vCPU-minutes."]}}